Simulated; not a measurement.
{"formula": "CoInSn", "space_group": "Fddd", "property": "orbital make-up of the electronic states", "method": {"name": "r²SCAN, with Löwdin's projections of the states", "program": "our DFT code", "known_error": "In our tests on 61 crystals, our DFT code and VASP agreed within 0.05 eV on a centre and 1 point on a share nine times in ten, but another choice of orbitals often changes a share by 10 to 60% of itself, and typically moves a centre by 0.1 eV, or by 0.3 for an early metal's d and 0.7 for a metal's p."}, "notes": ["Our DFT code projects the states on free atoms' orbitals, made orthogonal by Löwdin's method, and our own script averages over energy, so counts and shares are approximate.", "A shell's centre is the mean energy of the middle 80% of its filled states, over all its element's atoms, and its marks are the means around their 10% and 90% points. Its count includes its share of the bonds, so a formally empty shell has one too.", "Energies are from the Fermi level, and states are counted down to −12 eV, or −17 for In 5s, In 5p, Sn 5s and Sn 5p. A shell may have gaps between its marks, so its centre is a mean and needn't be a level. Weight in a distant band can pull a mark far out, and the centre too.", "Densities of states are of both spins, and are converged to about 5%, except beside narrow peaks and in dips. Those at the Fermi level are averaged over about 0.1 eV, so beside a steep edge they take in its tail.", "The rest of the states lies in shells that aren't named, such as most elements' outer s, or in no orbital, as between the atoms. Most metals' empty p shells aren't projected on, so their neighbours' counts and shares take in part of that weight.", "These states are calculated without spin–orbit coupling, which would split In 5p and Sn 5p.", "The remaining notes are on the crystal's structure and ground state.", "r²SCAN puts the magnetic metals Cr, Fe and Co too low in energy beside many of their compounds, so one that has been made can seem unstable, most of all where that element is among its competing phases. r²SCAN puts grey tin, the reference for Sn, about 0.1 eV per atom too far below white tin, the metal (against the real difference in Mehl et al., arXiv:2010.07168). So a metal's formation energy can be about 0.1 eV too high for each Sn atom, as our fit to measured intermetallics also finds, with a wide scatter. That changes its energy above the hull only where elemental Sn is a competing phase."], "caution": "The crystal's structure or ground state is in some doubt; see the notes after the results.", "values": {"filled_shells": {"Co 3d": {"electrons_per_atom": 8.0, "centre_eV": -1.71, "lower_mark_eV": -3.2, "upper_mark_eV": -0.6}, "In 5s": {"electrons_per_atom": 1.2, "centre_eV": -5.54, "lower_mark_eV": -9.3, "upper_mark_eV": -2.0}, "In 5p": {"electrons_per_atom": 2.1, "centre_eV": -4.04, "lower_mark_eV": -9.4, "upper_mark_eV": -0.9}, "Sn 5s": {"electrons_per_atom": 1.4, "centre_eV": -7.3, "lower_mark_eV": -10.6, "upper_mark_eV": -2.6}, "Sn 5p": {"electrons_per_atom": 2.6, "centre_eV": -3.88, "lower_mark_eV": -8.3, "upper_mark_eV": -1.0}}, "states_at_the_fermi_level_per_eV_per_atom": 0.5, "mean_states_per_eV_per_atom_in_ranges_from_the_fermi_level": {"−1.5 to 0 eV": 1.06, "−0.3 to 0 eV": 0.51, "0 to 0.3 eV": 0.54, "0 to 1.5 eV": 0.49}, "shares_at_the_fermi_level_percent": {"Co 3d": 62, "In 5p": 14, "Sn 5p": 13, "Sn 5s": 4, "In 5s": 3, "the rest": 4}, "states_at_the_fermi_level_per_eV_per_atom_of_its_element": {"Co 3d": 0.93, "In 5s": 0.051, "In 5p": 0.21, "Sn 5s": 0.054, "Sn 5p": 0.2}}, "structure": {"origin_choice": 2, "cell": {"a": 5.164, "b": 9.57, "c": 17.763}, "sites": [["Co", "16g", 0.125, 0.125, 0.2527], ["In", "16f", 0.125, 0.2836, 0.125], ["Sn", "16g", 0.125, 0.125, 0.54]], "relaxed_in": "r²SCAN", "starting_structure": "a calculated one from the Alexandria database"}, "ground_state": {"method": "r²SCAN", "program": "our DFT code", "energy_above_hull_meV_per_atom": 92, "magnetic_order": "antiferromagnetic"}, "notes_on_the_results": {"notes": ["Within 1.5 eV of the Fermi level the density of states, per eV and atom and averaged over about 0.1 eV, is highest (1.57) at −1.45 eV. It stays above half of that from −2.68 to −0.53 eV, which reaches beyond those 1.5 eV. Within 1.5 eV of the Fermi level it is lowest (0.41) at the upper end of that range.", "The remaining notes are on the crystal's structure and ground state.", "DFT often gives a metal weak moments that the real one lacks, so this one's may not be real."]}, "run_times": {"this_property": ["Our DFT code, r²SCAN single point with density of states (12 atoms, 8×8×8 k-mesh, 15×15×15 k-mesh for the density of states, spin-polarised): 9.1 min on 16 vCPUs (Intel Xeon)."]}}